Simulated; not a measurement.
{"series": "Loss of NH2 from Se(NH2)Z as a radical, in the gas", "what_changes": "the ligand Z, which stays", "about": "These values are gathered from the members' own records, and the series may have further members that aren't given here. A pair of members is compared in the methods that have both. The methods disagree on it if two put it in opposite orders, each by more than any stated margin, and it's otherwise too close to tell if one is within that margin. Signs are counted likewise. A percentage is null where the mean size is within the margin. Agreement between methods doesn't show that they're right.", "quantities": [{"quantity": "the reaction's enthalpy at 298 K, in kJ/mol", "methods_and_checks": ["Single points, in Gaussian bases, on PBE0-D3(BJ) structures, with shared vibrational and spin–orbit terms. CCSD(T) is in a triple-zeta basis, with MP2's correction to quadruple zeta. A member may never have been made. The check that follows covers only the members that are marked as within it. On 36 measured main-group bond enthalpies (nearly all to H, halogens or alkyls, and none of them to Ga or In), ωB97M-V is off by a mean of 10 kJ/mol (3.1%), and passes the marks that were set beforehand."], "members": [{"member": "SeH(NH2) (Z = H)", "ωB97M-V": 233.3, "PBE0-D3(BJ)": 234.0, "r²SCAN-D4": 221.7, "ωB97M(2)": 241.1, "CCSD(T)": 231.0}, {"member": "SeMe(NH2) (Z = Me)", "ωB97M-V": 237.5, "PBE0-D3(BJ)": 236.6, "r²SCAN-D4": 225.6, "ωB97M(2)": 246.2, "CCSD(T)": 237.2}, {"member": "SeCl(NH2) (Z = Cl)", "ωB97M-V": 257.4, "PBE0-D3(BJ)": 258.3, "r²SCAN-D4": 249.3, "ωB97M(2)": 264.8, "CCSD(T)": 253.8}, {"member": "Se(NH2)2 (Z = NH2, amido)", "ωB97M-V": 231.2, "PBE0-D3(BJ)": 228.3, "r²SCAN-D4": 216.9, "ωB97M(2)": 238.7, "CCSD(T)": 230.5}], "agreement": {"margin": 4.0, "all methods": {"on_each_member's_sign": {"agree": 4, "disagree": 0}, "on_each_pair's_order": {"agree": 4, "disagree": 0, "too_close_to_tell": 2}}, "PBE0-D3(BJ) against ωB97M-V": {"on_each_member's_sign": {"agree": 4, "disagree": 0}, "on_each_pair's_order": {"agree": 4, "disagree": 0, "too_close_to_tell": 2}, "mean_difference": -0.55, "mean_absolute_difference_as_percent_of_the_mean_size": 0.6, "mean_absolute_difference_in_changes_between_members_as_percent_of_their_mean_size": 15.7}, "r²SCAN-D4 against ωB97M-V": {"on_each_member's_sign": {"agree": 4, "disagree": 0}, "on_each_pair's_order": {"agree": 4, "disagree": 0, "too_close_to_tell": 2}, "mean_difference": -11.5, "mean_absolute_difference_as_percent_of_the_mean_size": 4.8, "mean_absolute_difference_in_changes_between_members_as_percent_of_their_mean_size": 22.8}, "ωB97M(2) against ωB97M-V": {"on_each_member's_sign": {"agree": 4, "disagree": 0}, "on_each_pair's_order": {"agree": 5, "disagree": 0, "too_close_to_tell": 1}, "mean_difference": 7.85, "mean_absolute_difference_as_percent_of_the_mean_size": 3.3, "mean_absolute_difference_in_changes_between_members_as_percent_of_their_mean_size": 5.1}, "CCSD(T) against ωB97M-V": {"on_each_member's_sign": {"agree": 4, "disagree": 0}, "on_each_pair's_order": {"agree": 5, "disagree": 0, "too_close_to_tell": 1}, "mean_difference": -1.72, "mean_absolute_difference_as_percent_of_the_mean_size": 0.7, "mean_absolute_difference_in_changes_between_members_as_percent_of_their_mean_size": 13.9}}}, {"quantity": "the length of the bond that breaks, in Å", "methods_and_checks": ["Relaxed in PBE0-D3(BJ), in the DFT code. On 33 measured gas-phase bond lengths, PBE0-D3(BJ) is off by a mean of 0.009 Å (0.5%), and passes the marks that were set beforehand."], "members": [{"member": "SeH(NH2) (Z = H)", "PBE0-D3(BJ)": 1.843}, {"member": "SeMe(NH2) (Z = Me)", "PBE0-D3(BJ)": 1.855}, {"member": "SeCl(NH2) (Z = Cl)", "PBE0-D3(BJ)": 1.783}, {"member": "Se(NH2)2 (Z = NH2, amido)", "PBE0-D3(BJ)": 1.83}]}]}